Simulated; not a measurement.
{"formula": "Ba2InO3Br", "space_group": "P4/nmm", "property": "Seebeck coefficient against doping and temperature", "of": {"carriers": "electrons"}, "method": {"name": "Boltzmann equation at a constant relaxation time, on r²SCAN's bands with spin–orbit coupling", "program": "The DFT code and BoltzTraP2 26.3.1", "known_error": "In our only tests with gaps over 1 eV in r²SCAN, on three oxides and TiCoSb, whose gaps reach 2.2 eV, it fell short of all 14 measured coefficients, typically by a third. Our checks add no k-points between the lines that a note describes, so a value can occasionally be off by several times what they show, above all where many bands cross near an edge, as in a supercell."}, "notes": ["Each mass is that of one parabolic band with as many electrons and the same conductivity or Seebeck coefficient.", "The values without an axis are for grains of all orientations side by side.", "While one sign of carrier conducts, the coefficient depends on how the relaxation time changes with energy, and not on its length. The second set of values has scattering in proportion to the density of states, which in doped crystals missed measurements by more, nearly always falling short, and sometimes had the wrong sign.", "Doping only moves the Fermi level in the static crystal's bands, which is crude at 10²¹ per cm³. Phonon drag and polarons are left out, and whether the crystal can be so doped or so heated isn't calculated.", "The remaining notes are on the crystal's structure and ground state.", "The gap in r²SCAN is typically 20 to 30% too narrow, by our tests."], "caution": "Some of these results are doubtful; see the notes after them.", "values": {"net_doping_per_cm3": [1e+18, 1e+19, 1e+20, 1e+21], "seebeck_coefficient_microvolt_per_K": {"300 K": [-371, -184, -58, null], "600 K": [-467, -274, -114, null], "900 K": [-529, -334, -159, null]}, "seebeck_coefficient_with_scattering_by_density_of_states_microvolt_per_K": {"300 K": [-322, -140, -24, null], "600 K": [-408, -215, -57, null], "900 K": [-461, -266, -96, null]}, "seebeck_coefficient_by_axis_microvolt_per_K": {"a": {"300 K": [-373, -187, -63, null], "600 K": [-473, -280, -122, null], "900 K": [-537, -342, -168, null]}, "c": {"300 K": [-362, -174, -33, null], "600 K": [-439, -243, -64, null], "900 K": [-478, -280, -89, null]}}, "conductivity_over_relaxation_time_1e18_per_ohm_m_s": {"300 K": [0.074, 0.73, 6.4, null], "600 K": [0.069, 0.68, 6.1, null], "900 K": [0.064, 0.63, 5.8, null]}, "conductivity_over_relaxation_time_by_axis_1e18_per_ohm_m_s": {"a": {"300 K": [0.09, 0.89, 8.3, null], "600 K": [0.086, 0.85, 8.1, null], "900 K": [0.082, 0.82, 7.8, null]}, "c": {"300 K": [0.043, 0.41, 2.7, null], "600 K": [0.035, 0.34, 2.3, null], "900 K": [0.027, 0.26, 1.8, null]}}, "fermi_level_above_the_conduction_band_bottom_eV": {"300 K": [-0.04, 0.03, 0.18, null], "600 K": [-0.15, -0.02, 0.17, null], "900 K": [-0.28, -0.09, 0.13, null]}, "conductivity_mass_in_electron_masses": {"300 K": [0.38, 0.39, 0.44, null], "600 K": [0.41, 0.41, 0.46, null], "900 K": [0.44, 0.45, 0.48, null]}, "seebeck_mass_in_electron_masses": {"300 K": [0.39, 0.39, 0.43, null], "600 K": [0.41, 0.41, 0.46, null], "900 K": [0.44, 0.44, 0.48, null]}, "highest_power_factor_over_relaxation_time_1e10_W_per_m_K2_s": {"300 K": 2.7, "600 K": 8.1, "900 K": 15}, "doping_at_that_power_factor_per_cm3": {"300 K": 2e+19, "600 K": 2e+20, "900 K": 2e+20}, "seebeck_coefficient_at_that_power_factor_microvolt_per_K": {"300 K": -132, "600 K": -91, "900 K": -123}, "with_a_coefficient_of_at_least_100_microvolt_per_K": {"highest_power_factor_over_relaxation_time_1e10_W_per_m_K2_s": {"600 K": 8.1}, "doping_at_that_power_factor_per_cm3": {"600 K": 1e+20}, "seebeck_coefficient_at_that_power_factor_microvolt_per_K": {"600 K": -100}}, "gap_of_these_bands_eV": 2.53}, "structure": {"origin_choice": 2, "cell": {"a": 4.26, "c": 15.612}, "sites": [["Ba", "2c", 0.25, 0.25, 0.0912], ["Ba", "2c", 0.25, 0.25, 0.3374], ["In", "2c", 0.25, 0.25, 0.7947], ["O", "2c", 0.25, 0.25, 0.9284], ["O", "4f", 0.75, 0.25, 0.2277], ["Br", "2c", 0.25, 0.25, 0.5779]], "relaxed_in": "r²SCAN", "starting_structure": "a calculated one from the Materials Project"}, "ground_state": {"method": "r²SCAN", "program": "dft", "energy_above_hull_meV_per_atom": 0, "magnetic_order": "none"}, "notes_on_the_results": {"notes": ["The bands have a gap of 2.53 eV, against a gap of 2.53 eV without spin–orbit coupling.", "The sums count the calculated bands' states within 1.2 eV of the band edges, with BoltzTraP2's limit on the Fermi function's argument (fd._FD_XMAX) set to 60. For the second set, our script finds the mean squared velocity at each energy in bins of 0.005 meV, on up to eight randomly shifted k-meshes.", "BoltzTraP2 interpolated the bands from 369 k-points that symmetry leaves distinct, and misses further points near the edges by about 1 meV. The crystal's lattice planes lie up to 15.6 Å apart, so each k-point near a band edge was put on a line of 16 across the zone, at right angles to those planes. As a check, the sums were repeated with lines of half as many, and with a Fourier series that is smoother from one line to the next, each time with other random shifts. That changes the given tables of Seebeck coefficients and conductivities by 3% or less, with a coefficient's size taken as at least 86 μV/K and at most 500.", "A null Seebeck coefficient at one doping is where the Fermi level would lie over 0.5 eV beyond the gap, which wasn't calculated.", "The highest power factor is sought among the dopings of 10¹⁷ to 10²¹ per cm³ that give the coefficient the carriers' own sign, and leave the Fermi level within 0.5 eV of the gap. At 600 K its coefficient is under 100 μV/K in size, so the carriers' own conduction of heat would leave a poor thermoelectric."]}, "run_times": {"this_property": ["r²SCAN+SOC single point with band energies, 3 runs (14 atoms, 32 k-points): from 15 s (bands at 45 k-points) to 25 s (bands at 26 k-points) on 16 vCPUs, summing to 57 s.", "r²SCAN+SOC single point with band energies, 2 runs (14 atoms, 32 k-points): 53 s (bands at 135 k-points) and 95 s (bands at 134 k-points) on 16 vCPUs (Intel Xeon).", "BoltzTraP2, band interpolation and Boltzmann transport, 3 runs (14 atoms, 14 bands): from 22 s (198 irreducible k-points) to 36 s (369 irreducible k-points) on 4 vCPUs (AMD EPYC), summing to 90 s.", "Together these used 61 vCPU-minutes."]}}